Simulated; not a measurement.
{"formula": "La2Pd4GaAl3", "space_group": "P-4m2", "property": "optical response and colour of a metal", "method": {"name": "r²SCAN", "program": "dft", "known_error": "In our tests on 21 metals, its reflectance near 633 nm missed the measured one by 4 percentage points in the median, but by 19 to 28 in copper, TiN and AuAl₂, and in an earlier test by 38 in VN."}, "notes": ["The spectrum is that of independent particles, without local fields or spin–orbit coupling. The free electrons' damping isn't calculated, but taken as 0.1 eV. The transitions between bands are smeared by 0.1 eV, and their lifetimes, which would smooth peaks and dips, are left out.", "A reflectance is a flat surface's at normal incidence, and the colour is that of its mirror reflection in daylight. They and ε are means over polarisations. The film is free-standing and has that mean ε, and the sunlight is AM1.5G. The sphere is far smaller than the wavelength, and a value for a range is a mean over photon energy. The dip is the lowest clear local minimum from 390 to 750 nm, and its place is only rough.", "r²SCAN misplaces the f levels of La, so the transitions from or to them are unreliable.", "The lowest plasmon is taken as the first energy at which ε₁ rises through zero with an ε₂ under 2, or under 5 if that zero is sharp. The strongest peak of energy loss can lie far higher. Over 8 eV ε₁ often grazes zero, so the plasmon can be many eV wide, and another zero could have counted. Its energy hasn't been tested against measurement."], "values": {"unscreened_plasma_energy_of_free_electrons_eV": 4.3, "least_unscreened_plasma_energy_over_polarisations_eV": 2.6, "polarisation_of_plasmon_and_onset": "across c", "lowest_plasmon_eV": 12.23, "interband_onset_eV": null, "reflectance_percent": {"450 nm": 49, "550 nm": 60, "633 nm": 66, "650 nm": 67}, "permittivity_at_633_nm": {"ε1": -9.1, "ε2": 12}, "dip_in_reflectance": {"wavelength_nm": 390, "reflectance_percent": 32}, "interband_ε2": {"0.5 eV": 96, "0.75 eV": 55, "1 eV": 38, "1.25 eV": 26, "1.5 eV": 18, "2 eV": 11, "3 eV": 5.4, "5 eV": 6.1}, "plasmonic_quality_−ε1/ε2_at_633_nm": 0.76, "colour_CIELAB": {"L*": 82, "a*": -1, "b*": 11, "C*": 11}, "sunlight_absorbed_by_an_opaque_piece_percent": 33, "daylight_through_a_10_nm_film_percent": 37, "width_of_hyperbolic_range_eV": 0.0, "absorption_of_a_small_sphere_in_water_um2_per_um3": {"400 to 700 nm": 31, "700 to 1350 nm": 4.8}, "mean_interband_ε2_from_800_to_2500_nm": 42}, "structure": {"cell": {"a": 4.437, "c": 10.005}, "sites": [["La", "2g", 0, 0.5, 0.25], ["Pd", "1a", 0, 0, 0], ["Pd", "1b", 0.5, 0.5, 0], ["Pd", "2g", 0, 0.5, 0.6303], ["Ga", "1c", 0.5, 0.5, 0.5], ["Al", "1d", 0, 0, 0.5], ["Al", "2g", 0, 0.5, 0.8805]], "relaxed_in": "r²SCAN", "starting_structure": "a calculated one from the Materials Project"}, "ground_state": {"method": "r²SCAN", "program": "dft", "energy_above_hull_meV_per_atom": 15, "magnetic_order": "none"}, "notes_on_the_results": {"notes": ["The free electrons' plasma energy is 4.30 eV (4.9 across c and 2.6 along c). The plasmon is given for light polarised across c, where the crystal conducts best. That polarisation's ε₁ first rises through zero at 3.13 eV, but with an ε₂ of 5.2 that is too damped to count as a plasmon. The lowest zero that is sharp, or has little loss, is the plasmon at 12.23 eV.", "Up to 8 eV, the mean ε₂ of the transitions between bands has a local peak of 8.2 at 3.7 eV. For light polarised across c, the ε₂ of the transitions between bands is already over 1 at 0.3 eV, the lowest energy that is looked at, so no onset is given. A clear window, in which it stays under 1 just above the plasmon, is looked for only where the plasmon lies under 5 eV.", "At 633 nm, depending on the polarisation, it reflects 63% across c and 71% along c, a contrast of 7 points by the unrounded values.", "Between 0.5 and 5 eV, a small sphere of it in water absorbs with its most prominent peak at 2.84 eV, where its cross-section for each volume is 53 μm² per μm³ and ε is −2.9 + 5.0i for the polarisation that absorbs most. By 5 eV that cross-section has risen further, to 74. The sphere's plasmon needs ε₁ near −3.5 and a small ε₂.", "From 5.41 eV to 6.04 eV, ε₁ is negative for one polarisation and positive for another, and that is the widest of several such stretches. But to count as hyperbolic it has to be larger in size than ε₂ in both, and no such range is 0.05 eV wide. Within that stretch it comes nearest at 5.57 eV, where ε is 0.56 + 5.1i across c and −0.70 + 6.1i along c."]}, "run_times": {"this_property": ["r²SCAN single point with independent-particle optics (10 atoms, 294 k-points, 147-point k-mesh for the optics, 164 bands, k·p interpolation between the k-points): 1.9 min on 4 vCPUs (AMD EPYC)."]}}